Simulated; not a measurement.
{"formula": "La2Co3PdAs4", "space_group": "P-4m2", "property": "magnetic ground state among collinear orders", "method": {"name": "r²SCAN", "program": "dft", "known_error": "On metals of V to Ni other than oxides and halides in our tests, it told rightly whether a magnet has a net moment or is an antiferromagnet in 82 of 96, made strong magnets' net moments 14% too large on average, and gave moments to 13 of 22 that have no magnetic order. Its competing phases and elements may have used any of our builds. Put on one zero, their energies agreed within 0.13 meV per atom in nine of ten, but about one magnetic run in fifty ended in another state."}, "notes": ["The moments are spins alone, and a site's is that within a sphere whose radius is about 0.4 of its atom's shortest bond.", "A label such as Co1 counts that element's sites, in the structure's order.", "r²SCAN puts the magnetic metals Cr, Fe and Co too low in energy beside many of their compounds, so one that has been made can seem unstable, most of all where that element is among its competing phases.", "Plain r²SCAN's moments in the antiferromagnetic metals that we tested were about right where the measured ones are large, but 1 to 2 μB too high where those are about 2 μB or less. Plain r²SCAN also gives moments, small or large, to many metals that have no magnetic order."], "caution": "Some of these results are doubtful; see the notes after them.", "values": {"magnetic_order": "antiferromagnetic", "kind_of_order_is_decided_in_this_method": false, "net_moment_μB_per_formula_unit": 0.0, "site_moments_μB": {"Co1": [1.71, -1.71]}, "list_of_orders": [{"order": "parallel spins", "energy_meV_per_magnetic_atom": 0}, {"order": "spins opposed in none of the Co1–Co1 pairs at 4.26 Å and all at 9.59 Å", "energy_meV_per_magnetic_atom": 1.7}, {"order": "the ground state's order (spins opposed in all of the Co1–Co1 pairs at 4.26 Å and all at 9.59 Å)", "energy_meV_per_magnetic_atom": 6.7}, {"order": "spins opposed in all of the Co1–Co1 pairs at 4.26 Å and none at 9.59 Å", "energy_meV_per_magnetic_atom": 7.9}]}, "structure": {"cell": {"a": 4.262, "c": 9.615}, "sites": [["La", "2g", 0, 0.5, 0.2578], ["Co", "1a", 0, 0, 0], ["Co", "2g", 0, 0.5, 0.6055], ["Pd", "1b", 0.5, 0.5, 0], ["As", "1c", 0.5, 0.5, 0.5], ["As", "1d", 0, 0, 0.5], ["As", "2g", 0, 0.5, 0.8531]], "relaxed_in": "r²SCAN", "starting_structure": "a calculated one from the Alexandria database"}, "ground_state": {"method": "r²SCAN", "program": "dft", "energy_above_hull_meV_per_atom": 40}, "notes_on_the_results": {"notes": ["By their coarse meshes of k-points, the list's energies can be several meV off.", "The magnetic order is undecided, since the lowest states are too close to rank with confidence. One of them has a net moment of 1.3 μB per formula unit, and the values are for another. Spins are opposed in all of the Co1–Co1 pairs at 4.26 Å and in none at 6.03 Å. The spins form alternating (111) layers, 2.9 Å apart.", "This is the lowest state found from eight collinear starts. The list's distances and energies, per magnetic atom, are from rougher runs with fewer k-points, on the structure relaxed from parallel spins. With the two compared states relaxed and with the full k-points, this state lies 2.2 meV per magnetic atom below parallel spins. The list leaves out further states, from +15.9 up. The atoms that count as magnetic here are 1/3 of the Co."]}}